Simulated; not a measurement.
{"formula": "CaLa2Cu", "space_group": "P4mm", "property": "Bader charges", "method": {"name": "r²SCAN, with Bader's analysis of the density", "program": "our DFT code", "known_error": "In our tests on over 100 crystals, our DFT code's and VASP's mean charges of an element differed by 0.01 e in the median, and by about 0.3 e at most, in perchlorates, where our DFT code's match a calculation with all the electrons."}, "notes": ["Sites are numbered by element in the order of the structure's list, and are given only where an element's atoms differ by 0.05 e or more.", "A Bader charge is not an oxidation state: in a salt it's usually smaller, and in an alloy it also counts how the atoms share the space.", "Our own script averages the atoms' charges, and gives any maximum of the density on a bond between two like atoms of a non-metal or metalloid to those atoms.", "Electrons between the atoms, as in an electride, count as an atom's unless the density has a maximum there."], "caution": "The crystal's structure or ground state is in some doubt; see the notes after the results.", "structure": {"cell": {"a": 3.649, "c": 9.323}, "sites": [["Ca", "1a", 0, 0, 0], ["La", "1a", 0, 0, 0.376], ["La", "1b", 0.5, 0.5, 0.6617], ["Cu", "1b", 0.5, 0.5, 0.1936]], "relaxed_in": "r²SCAN", "starting_structure": "a calculated one from the Alexandria database"}, "values": {"mean_charges_e": {"Ca": 1.18, "La": 0.16, "Cu": -1.5}, "charges_of_unlike_sites_e": {"La1": 0.64, "La2": -0.33}, "mean_basin_volumes_Å3": {"Ca": 18.5, "La": 37.3, "Cu": 31.1}}, "ground_state": {"method": "r²SCAN", "program": "our DFT code", "energy_above_hull_meV_per_atom": 77, "magnetic_order": "ferromagnetic", "kind_of_order_is_decided_in_this_method": false}, "notes_on_the_results": {"notes": ["The remaining notes are on the crystal's structure and ground state.", "The magnetic order is undecided, since the lowest states are too close to rank with confidence. DFT often gives a metal weak moments that the real one lacks, so this one's may not be real."]}, "run_times": {"this_property": ["Our DFT code, r²SCAN single point with Bader charges (4 atoms, 1,800 k-points, spin-polarised): 3.5 min on 4 vCPUs (AMD EPYC)."]}}